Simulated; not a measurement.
{"formula": "BaMg4Si2", "space_group": "Cmmm", "property": "plasma frequency and Fermi velocity", "method": {"name": "r²SCAN", "program": "The DFT code and BoltzTraP2 26.3.1", "known_error": "In our tests on 28 metals, its plasma frequencies missed the measured ones by 13% in the median and were mostly too high, most of all in the magnets Fe and FeSn, at 1.7 and 2.6 times the measured."}, "notes": ["BoltzTraP2 interpolated the bands from 523 irreducible k-points. The sums over the Fermi surface are at 300 K, without spin–orbit coupling. The plasma frequency is Drude's, unscreened. All electrons are taken to have one mean free path λ, which isn't calculated. Correlations that make electrons heavier are left out."], "values": {"plasma_frequency_eV": 3.96, "rms_fermi_velocity_1e5_m_per_s": 7.22, "resistivity_times_mean_free_path_1e-16_ohm_m2": 23.7, "lowest_plasma_frequency_eV": 3.42, "highest_plasma_frequency_eV": 4.67, "resistivity_times_mean_free_path_along_best_axis_1e-16_ohm_m2": 17.8, "resistivity_times_mean_free_path_along_worst_axis_1e-16_ohm_m2": 29.6}, "structure": {"cell": {"a": 4.554, "b": 15.951, "c": 4.566}, "sites": [["Ba", "2a", 0, 0, 0], ["Mg", "4i", 0, 0.3204, 0], ["Mg", "4j", 0, 0.1768, 0.5], ["Si", "4j", 0, 0.4209, 0.5]], "relaxed_in": "r²SCAN", "starting_structure": "a calculated one from the Alexandria database"}, "ground_state": {"method": "r²SCAN", "program": "dft", "energy_above_hull_meV_per_atom": 35, "magnetic_order": "none"}, "notes_on_the_results": {"notes": ["The plasma frequency is 4.67 eV along b, 3.67 along a and 3.42 along c, with a root mean square of 3.96. On their own k-mesh, these sums have 0.27 states per eV and atom at the Fermi level.", "The resistivity times λ is 17.8 × 10⁻¹⁶ Ω m² along b, 27.2 along a and 29.6 along c, with a harmonic mean of 23.7."]}, "run_times": {"this_property": ["r²SCAN single point with band energies (7 atoms, 280 k-points, bands at 84 k-points): 13 s on 4 vCPUs (AMD EPYC).", "r²SCAN single point with band energies, 4 runs (7 atoms, 280 k-points): from 7 s (bands at 240 k-points) to 9 s (bands at 523 k-points) on 16 vCPUs (AMD EPYC), summing to 33 s.", "BoltzTraP2, band interpolation and Boltzmann transport, 3 runs (7 atoms, 4 bands): from 7 s (84 irreducible k-points) to 8 s (523 irreducible k-points) on 4 vCPUs (Intel Xeon), summing to 23 s.", "Together these used 11 vCPU-minutes."]}}